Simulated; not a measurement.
{"formula": "HfCoIn5", "space_group": "P4/mmm", "property": "plasma frequency and Fermi velocity", "method": {"name": "r²SCAN", "program": "The DFT code and BoltzTraP2 26.3.1", "known_error": "In our tests on 28 metals, its plasma frequencies missed the measured ones by 13% in the median and were mostly too high, most of all in the magnets Fe and FeSn, at 1.7 and 2.6 times the measured."}, "notes": ["BoltzTraP2 interpolated the bands from 354 irreducible k-points. The sums over the Fermi surface are at 300 K, without spin–orbit coupling. The plasma frequency is Drude's, unscreened. All electrons are taken to have one mean free path λ, which isn't calculated. Correlations that make electrons heavier are left out.", "The remaining notes are on the crystal's structure and ground state.", "r²SCAN puts the magnetic metals Cr, Fe and Co too low in energy beside many of their compounds, so one that has been made can seem unstable, most of all where that element is among its competing phases."], "values": {"plasma_frequency_eV": 4.53, "rms_fermi_velocity_1e5_m_per_s": 6.46, "resistivity_times_mean_free_path_1e-16_ohm_m2": 16.3, "lowest_plasma_frequency_eV": 3.04, "highest_plasma_frequency_eV": 5.11, "resistivity_times_mean_free_path_along_best_axis_1e-16_ohm_m2": 13.1, "resistivity_times_mean_free_path_along_worst_axis_1e-16_ohm_m2": 31.6}, "structure": {"cell": {"a": 4.468, "c": 7.254}, "sites": [["Hf", "1a", 0, 0, 0], ["Co", "1b", 0, 0, 0.5], ["In", "1c", 0.5, 0.5, 0], ["In", "4i", 0, 0.5, 0.3008]], "relaxed_in": "r²SCAN", "starting_structure": "a calculated one from the Alexandria database"}, "ground_state": {"method": "r²SCAN", "program": "dft", "energy_above_hull_meV_per_atom": 87, "magnetic_order": "none"}, "notes_on_the_results": {"notes": ["The plasma frequency is 5.11 eV in the ab plane and 3.04 along c, with a root mean square of 4.53. On their own k-mesh, these sums have 0.39 states per eV and atom at the Fermi level.", "The resistivity times λ is 13.1 × 10⁻¹⁶ Ω m² in the ab plane and 31.6 along c, with a harmonic mean of 16.3."]}, "run_times": {"this_property": ["r²SCAN single point with band energies, 2 runs (7 atoms, 294 k-points): 25 s (bands at 65 k-points) and 29 s (bands at 147 k-points) on 4 vCPUs (Intel Xeon).", "r²SCAN single point with band energies, 3 runs (7 atoms, 294 k-points): from 6 s (bands at 354 k-points) to 8 s (bands at 320 k-points) on 16 vCPUs (AMD EPYC), summing to 21 s.", "BoltzTraP2, band interpolation and Boltzmann transport, 3 runs (7 atoms, 6 bands): from 5 s (65 irreducible k-points) to 7 s (354 irreducible k-points) on 4 vCPUs (Intel Xeon), summing to 18 s.", "Together these used 10 vCPU-minutes."]}}